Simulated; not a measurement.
{"formula": "CaGa2As2", "space_group": "P2/m", "property": "electric field gradients and quadrupole couplings", "method": {"name": "r²SCAN", "program": "dft", "known_error": "In our tests on 74 crystals, 83 quadrupole couplings of various elements lay typically 10% from the measured ones, and within 25% four times in five, though small ones can be far off."}, "notes": ["The gradients are for atoms at rest. Vzz is the tensor's principal value of largest size. A coupling is the size of eQVzz/h, for the isotope's tabulated quadrupole moment Q (Stone, IAEA, INDC(NDS)-0833, 2021). A site's number counts its element's sites in the structure's order."], "caution": "Some of these results are doubtful; see the notes after them.", "structure": {"cell": {"a": 9.377, "b": 3.984, "c": 12.282, "beta": 95.42}, "sites": [["Ca", "1a", 0, 0, 0], ["Ca", "1g", 0.5, 0, 0.5], ["Ca", "2n", 0.2041, 0.5, 0.2739], ["Ga", "2m", 0.1095, 0, 0.5618], ["Ga", "2m", 0.3969, 0, 0.0544], ["Ga", "2n", 0.1899, 0.5, 0.8229], ["Ga", "2n", 0.3942, 0.5, 0.7171], ["As", "2m", 0.0403, 0, 0.7568], ["As", "2m", 0.4435, 0, 0.2585], ["As", "2n", 0.2343, 0.5, 0.0263], ["As", "2n", 0.2644, 0.5, 0.5269]], "relaxed_in": "r²SCAN", "starting_structure": "a guess, made by putting other elements into another crystal's structure, and relaxing or resizing it with learned potentials"}, "values": {"sites": {"Ca1": {"Vzz_1e21_V_per_m2": 0.51, "asymmetry": 0.82, "isotope": "43Ca", "quadrupole_coupling_size_MHz": 0.505, "highest_NQR_line_MHz": 0.1}, "Ca2": {"Vzz_1e21_V_per_m2": -0.22, "asymmetry": 0.56, "isotope": "43Ca", "quadrupole_coupling_size_MHz": 0.214, "highest_NQR_line_MHz": 0.044}, "Ca3": {"Vzz_1e21_V_per_m2": 1.01, "asymmetry": 0.09, "isotope": "43Ca", "quadrupole_coupling_size_MHz": 0.995, "highest_NQR_line_MHz": 0.213}, "Ga1": {"Vzz_1e21_V_per_m2": -7.09, "asymmetry": 0.02, "isotope": "69Ga", "quadrupole_coupling_size_MHz": 29.3, "highest_NQR_line_MHz": 14.7}, "Ga2": {"Vzz_1e21_V_per_m2": -6.6, "asymmetry": 0.07, "isotope": "69Ga", "quadrupole_coupling_size_MHz": 27.3, "highest_NQR_line_MHz": 13.6}, "Ga3": {"Vzz_1e21_V_per_m2": -6.89, "asymmetry": 0.13, "isotope": "69Ga", "quadrupole_coupling_size_MHz": 28.5, "highest_NQR_line_MHz": 14.3}, "Ga4": {"Vzz_1e21_V_per_m2": -7.04, "asymmetry": 0.08, "isotope": "69Ga", "quadrupole_coupling_size_MHz": 29.1, "highest_NQR_line_MHz": 14.6}, "As1": {"Vzz_1e21_V_per_m2": -5.58, "asymmetry": 0.28, "Vzz_axis": "along a", "isotope": "75As", "quadrupole_coupling_size_MHz": 42.0, "highest_NQR_line_MHz": 21.3}, "As2": {"Vzz_1e21_V_per_m2": -7.0, "asymmetry": 0.43, "Vzz_axis": "at 63° to its shortest bond (to Ga)", "isotope": "75As", "quadrupole_coupling_size_MHz": 52.6, "highest_NQR_line_MHz": 27.1}, "As3": {"Vzz_1e21_V_per_m2": -7.6, "asymmetry": 0.22, "Vzz_axis": "at 68° to its shortest bond (to Ga)", "isotope": "75As", "quadrupole_coupling_size_MHz": 57.1, "highest_NQR_line_MHz": 28.8}, "As4": {"Vzz_1e21_V_per_m2": -4.86, "asymmetry": 0.04, "Vzz_axis": "at 59° to its shortest bond (to Ga)", "isotope": "75As", "quadrupole_coupling_size_MHz": 36.6, "highest_NQR_line_MHz": 18.3}}}, "ground_state": {"method": "r²SCAN", "program": "dft", "energy_above_hull_meV_per_atom": 8, "magnetic_order": "none"}, "notes_on_the_results": {"notes": ["By Löwdin's projections, As1's p orbital along the axis of Vzz holds 1.39 electrons, and the two across it 1.25 each on average; As2's p orbital along the axis of Vzz holds 1.40 electrons, and the two across it 1.24 each on average; As3's p orbital along the axis of Vzz holds 1.40 electrons, and the two across it 1.24 each on average. These counts move charge from anions to cations, so they compare only between sites with like neighbours, and to about 0.03 electron. In our tests an imbalance of under 0.2 electron followed the gradient poorly.", "Where the asymmetry is near 1, Vzz's sign and axis say little.", "The remaining notes are on the crystal's structure and ground state.", "The crystal lies 8 meV per atom above another structure of this formula, one built by analogy with a form of CaGa₂P₂, in space group P6_3/mmc.", "Another structure of this formula, one from the Materials Project in space group R-3m, lies 6 meV per atom below the crystal.", "At its size, the gap in r²SCAN is typically 20 to 40% too narrow, by our tests, and can be under half the real one."]}, "run_times": {"this_property": ["r²SCAN single point with electric field gradients (20 atoms, 84 k-points): 12 s on 16 vCPUs (AMD EPYC).", "r²SCAN single point (20 atoms, 84 k-points): 19 s on 16 vCPUs (AMD EPYC).", "Together these used 8.3 vCPU-minutes."]}}